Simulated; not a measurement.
{"step": "CHC* → C2* + H*", "face": "Ir(211)", "about": "Part of a network of reactions for the thermal atomic layer deposition of Ir on itself. The slab was cut from the crystal at rev-vdW-DF2's lattice (a = 3.859 Å), and is 8.5 Å thick, with its lowest 50% of atoms held. It has (111) terraces three atoms wide, between (100) steps. In rev-vdW-DF2's tests of this slab with Cl, CO and an adatom, a finer k-mesh than the energies' moved an energy of adsorption by up to 0.008 eV (0.4%), a wider cell (where the site was the same) by 0.009 eV (0.5%), and more held layers by 0.02 eV (1.2%), where the percentages are of those energies' mean size.", "method": "Plane-wave PAW DFT in our DFT code. rev-vdW-DF2 made the structures and vibrations, from starts that learned potentials proposed, and r²SCAN+rVV10, optB88-vdW and RPBE are single points on those structures. optB88-vdW is close kin to rev-vdW-DF2, so their agreement shows little, and RPBE has no dispersion, so it binds large fragments too weakly. A star marks what is adsorbed. Each fragment is alone in its cell on a clean face, where a film that grows is crowded and rough. Energies are electronic, with no zero-point energy unless they say so. The slab is Ir72, with its lowest 36 atoms held, in a cell of 1.09 nm² by 22.5 Å, with a dipole correction. Its k-mesh is 2×2 shifted for structures and 3×3 shifted for energies, which are extrapolated from a Gaussian smearing of 0.2 eV. Each energy had a search for lower electronic states. rev-vdW-DF2's also tested for a magnet, and the other methods have spin only where it found one. Wavenumbers are with the slab held still, so by the reduced mass the stretch of a bond to one of its atoms is too low, by up to about half where that atom is much the lighter. Reactants and products are each at their lowest found, and apart, from runs that aren't among those timed here. Atoms count as bonded within 1.22 times the sum of their covalent radii plus 0.1 Å, and hollows of different stacking aren't told apart.", "search": "The learned potential PET-MAD began 18 scans and 40 guesses with the bonds half made, and refined the lowest, which it also tried at 24 other places. Another learned potential climbed from 32 copies of the lowest tops. DFT tried 2 of the lowest paths, and a lower one may exist. Moves between sites and conformers are taken to be faster than the step. One calculator jumped between all these structures, which is the likely cause of any warning on its trajectory's energy.", "known_errors": ["Against 15 barriers of small molecules on Ru, Rh, Ir and NiAl, derived from measurements (three are those of functionals that match molecular beams, one of them RPBE), the mean absolute error was 0.41 eV (46% of the mean size) in rev-vdW-DF2, 0.50 (55%) in r²SCAN+rVV10, 0.35 (39%) in optB88-vdW and 0.16 (18%) in RPBE. On average rev-vdW-DF2 put the 7 from the gas 0.56 eV (77%) too low, the 5 splittings on the surface 0.29 eV (31%) too low and the 3 recombinations 0.28 eV (22%) too high. In rev-vdW-DF2, 29 differences between them of over 0.2 eV (0.87 on average) were 58% off, and 86% had the right sign. So rev-vdW-DF2 missed our pass mark (0.2 eV and 25%, with differences under 50% off and 85% right in sign). RPBE met it. Trends between faces are barely tested. No measured case had a halogen, a precursor or a large ligand, or was on Mo or a silicide.", "A random 162 steps were searched again on PET-MAD alone, about three times as hard and from another seed. In rev-vdW-DF2 its top was over 0.1 eV lower (about 14% of a typical barrier) in 24, and that much higher in 11. Only 10 of the lower ones were converged saddles that lead to the products, and those were at most 0.5 eV lower.", "As a test of the program alone, VASP made r²SCAN+rVV10 single points on the same structures for 1099 steps of smaller fragments without spin. Its barriers differed from our DFT code's by a mean 0.004 eV (0.6% of their mean size), and by at most 0.03."], "outcome": "The top is a saddle that was converged on DFT's forces, with a negative curvature along its mode. DFT relaxations from its two sides gave the structures before and after it. Those could stop at 0.05 eV/Å, so either may be a shelf and no true minimum.", "top_above_the_reactants_eV": {"rev-vdW-DF2": 1.07, "r²SCAN+rVV10": 1.04, "optB88-vdW": 1.13, "RPBE": 1.14, "range": "0.10 eV, 9% of their mean size (0.09 eV without RPBE)"}, "reaction_energy_eV": {"rev-vdW-DF2": 0.2, "r²SCAN+rVV10": 0.09, "optB88-vdW": 0.26, "RPBE": 0.26, "range": "0.17 eV, 84% of their mean size (0.17 eV without RPBE)", "signs": "agree"}, "rates": {"about": "By transition-state theory, at kT/h over the highest in free energy of the top and the two sides, with no tunnelling, diffusion or count of equivalent paths. Where two fragments meet, a constant is per site, and is to be multiplied by both coverages. The adsorbate's atoms vibrate harmonically on a rigid slab, with imaginary modes and those under 50 cm⁻¹ raised to that, which understates the entropy of what is loosely bound.", "°C": [200, 300, 400], "forward": {"rev-vdW-DF2_zero_point_change_to_the_top_eV": -0.14, "rev-vdW-DF2_prefactor_over_the_top_at_300_°C_per_s": "1.1e+13", "log10_rate_constant_per_s": {"rev-vdW-DF2": [3.0, 4.9, 6.1], "r²SCAN+rVV10": [3.3, 5.1, 6.3], "optB88-vdW": [2.4, 4.3, 5.7], "RPBE": [2.4, 4.3, 5.6], "range": [0.9, 0.8, 0.7], "range_without_RPBE": [0.9, 0.8, 0.6]}}, "backward": {"rev-vdW-DF2_zero_point_change_to_the_top_eV": -0.02, "rev-vdW-DF2_prefactor_over_the_top_at_300_°C_per_s": "8.7e+12", "log10_rate_constant_per_s": {"rev-vdW-DF2": [3.8, 5.4, 6.6], "r²SCAN+rVV10": [3.0, 4.7, 6.0], "optB88-vdW": [3.8, 5.4, 6.6], "RPBE": [3.8, 5.4, 6.6], "range": [0.8, 0.7, 0.6], "range_without_RPBE": [0.8, 0.7, 0.6]}}}, "in_rev-vdW-DF2": {"apart": {"CHC*": "C to 3 Ir; C to 2 Ir", "C2*": "C to 2 Ir; C to 3 Ir", "H*": "H to 2 Ir"}, "along_the_path": {"before": {"eV_against_the_top_on_the_structures_mesh": -1.07, "parting_C2–H3_Å": 1.1, "bonded": "C to 3 Ir; C to 2 Ir"}, "top": {"eV_against_the_top_on_the_structures_mesh": 0.0, "parting_C2–H3_Å": 1.53, "bonded": "C to 3 Ir; C to 2 Ir; H to 1 Ir"}, "after": {"eV_against_the_top_on_the_structures_mesh": -0.82, "parting_C2–H3_Å": 2.99, "bonded": "C to 3 Ir; C to 2 Ir; H to 2 Ir"}}, "at_the_top": {"bonds_to_the_slab_Å": {"C1–Ir(s)": [2.0, 2.08, 2.1], "C2–Ir(s)": [1.98, 2.07], "H3–Ir(s)": [1.69]}, "own_bonds_Å": {"C1–C2": 1.42}, "bader_charge_e": -0.61, "bader_charges_e": {"C1": -0.39, "C2": -0.25, "H3": 0.03}, "work_function_eV": {"clean": 5.53, "with_it": 5.49}, "d_band_centre_of_the_bonded_atoms_when_clean_eV": -2.1, "largest_move_of_a_slab_atom_Å": 0.16, "wavenumbers_cm-1": "921i 368 410 422 466 511 675 1139 1785", "structure_Å": "C1 0.00 0.00 0.12; C2 -0.78 -1.02 0.71; H3 -1.99 -0.46 1.46; Ir(s) -1.32 0.65 -1.37; Ir(s) 0.89 -1.15 -1.37; Ir(s) 1.18 1.47 -0.57; Ir(s) -2.76 -1.11 0.11; Ir(s) -0.58 -2.89 0.08"}}, "run_times": ["a search for a fragment's poses with the learned potential PET-MAD (75 atoms): 132 s on 16 vCPUs (Intel Xeon).", "a search for a step's saddles with the learned potential PET-MAD (75 atoms): 670 s on 16 vCPUs (AMD EPYC).", "rev-vdW-DF2 search for a saddle and its ends in our DFT code, with the learned potential PET-MAD choosing the steps (75 atoms): 510 s on 16 vCPUs (AMD EPYC).", "rev-vdW-DF2 relaxation of a slab in our DFT code (72 atoms): 37 s on 16 vCPUs (AMD EPYC).", "rev-vdW-DF2 single point on a slab in our DFT code, with a search for lower electronic states, 3 runs (72 to 75 atoms): 26 to 346 s each on 16 vCPUs (AMD EPYC).", "r²SCAN+rVV10 single point on a slab in our DFT code, with a search for lower electronic states, 2 runs (72 to 75 atoms): 153 to 165 s each on 16 vCPUs (AMD EPYC).", "optB88-vdW single point on a slab in our DFT code, with a search for lower electronic states, 2 runs (72 to 75 atoms): 40 to 48 s each on 16 vCPUs (AMD EPYC).", "RPBE single point on a slab in our DFT code, with a search for lower electronic states, 2 runs (72 to 75 atoms): 38 to 47 s each on 16 vCPUs (AMD EPYC).", "searches for saddles and their ends with a learned potential, and not DFT (75 atoms): 14 s on one shared H100.", "rev-vdW-DF2 force constants of an adsorbate by finite differences in our DFT code (75 atoms): 242 s on 16 vCPUs (AMD EPYC)."]}